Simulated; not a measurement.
{"formula": "Sr2YAlS5", "space_group": "Cmc2_1", "property": "surface energy and band edges", "of": {"face": "(1 0 0)", "termination": "Sr2YAlS5, with Sr2YAlS5 at 1.97 Å beneath it as cut"}, "method": {"name": "r²SCAN on a slab, with HSE06 for the band edges that are marked so", "program": "dft", "known_error": "In our tests on ten faces, ionisation energies were on average 0.4 eV off in HSE06 and 0.8 in r²SCAN, and up to 1.1 and 1.7 too low (MgO), and seven faces' affinities 0.3 and 0.4 eV off on average, and up to 0.9 and 1.2; the surface energy is untested."}, "notes": ["The band edges are the crystal's own, and leave out the face's states in the gap.", "The cut breaks 10.9 Sr–S (2.98 to 3.32 Å), 3.6 Y–S (2.68 to 2.79 Å) and 1.8 Al–S (2.33 Å) bonds per nm², for the two new faces together.", "The slab is bare and stoichiometric. A learned potential (PET-OMat) chose its cut and starting positions, from which r²SCAN relaxed it, with its middle held. A reconstruction may have been missed.", "The remaining notes are on the crystal's structure and ground state.", "The gap in r²SCAN is typically 20 to 30% too narrow, by our tests."], "structure": {"cell": {"a": 3.943, "b": 17.657, "c": 12.423}, "sites": [["Sr", "4a", 0, 0.1146, 0], ["Sr", "4a", 0, 0.1262, 0.3548], ["Y", "4a", 0, 0.2066, 0.6523], ["Al", "4a", 0, 0.4437, 0.253], ["S", "4a", 0, 0.0427, 0.6549], ["S", "4a", 0, 0.2935, 0.0056], ["S", "4a", 0, 0.3196, 0.3066], ["S", "4a", 0, 0.3547, 0.6745], ["S", "4a", 0, 0.4975, 0.9086]], "relaxed_in": "r²SCAN", "starting_structure": "a calculated one from the Alexandria database", "slab": {"atoms": 162, "thickness_A": 17.7, "surface_cell": {"a": 12.42, "b": 17.66, "gamma": 90.0}}}, "values": {"surface_energy_J_per_m2": 1.01, "ionisation_energy_eV": 5.42, "electron_affinity_eV": 2.85, "ionisation_energy_hse06_eV": 5.78, "electron_affinity_hse06_eV": 2.67, "gap_at_face_eV": 2.11, "filled_surface_states_above_valence_top_eV": 0.46, "tensile_surface_stress_averaged_over_directions_N_per_m": -0.1, "outer_atoms_move_out_from_slab_middle_A": {"S": {"least": -0.09, "greatest": 0.23}, "Al": -0.41, "Y": -0.25, "Sr": -0.25}}, "ground_state": {"method": "r²SCAN", "program": "dft", "energy_above_hull_meV_per_atom": 20, "magnetic_order": "none"}, "run_times": {"this_property": ["The learned potential PET-OMat, first guess at the structure, which DFT may not use (18 atoms): 8 s on 4 vCPUs (AMD EPYC).", "The learned potential PET-OMat, screening and relaxations of candidate slabs, 4 runs (at most 128 atoms): from 49 s (1 face) to 8.7 min (14 faces) on 16 vCPUs (AMD EPYC), summing to 13 min.", "r²SCAN relaxation in a fixed cell, 4 runs (cell with vacuum): from 26 s (54 atoms, 10 k-points, 6 steps) to 3.3 min (162 atoms, 2 k-points, 7 steps) on 16 vCPUs, summing to 5.2 min.", "r²SCAN single point, 16 runs: from 7 s (18 atoms, 52 k-points) to 2.6 min (162 atoms, 4 k-points, cell with vacuum) on 16 vCPUs, summing to 19 min.", "r²SCAN single point, 4 runs: from 27 s (18 atoms, 48 k-points) to 47 s (18 atoms, 36 k-points) on 4 vCPUs (Intel Xeon), summing to 2.5 min.", "r²SCAN single point with band energies, 2 runs (cell with vacuum): 2.1 min (54 atoms, 12 k-points, bands at 21 k-points) and 8.4 min (162 atoms, 4 k-points, bands at 12 k-points) on 16 vCPUs (Intel Xeon).", "r²SCAN single point with band energies, 2 runs (18 atoms, bands at 1 k-point): 26 s (20 k-points) and 30 s (24 k-points) on 4 vCPUs (Intel Xeon).", "HSE06 single point, 3 runs: from 21 s (18 atoms, 24 k-points) to 79 s (108 atoms, 1 k-point, cell with vacuum) on 16 vCPUs, summing to 2.3 min.", "Together these used 14 vCPU-hours.", "These runs were for 5 cuts of its faces together."]}}